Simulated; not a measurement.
{"material": "amorphous Ta₈₇Ti₁₃ oxide", "nominal_atomic_percent": {"O": 70.89, "Ta": 25.33, "Ti": 3.78}, "how_its_cells_were_made": "The learned potential PET-MAD-S 1.6 cooled 6 melts of about 102 atoms (starting temperature 4000 to 4500 K) at 88 to 99 K/ps, with its pressure corrected to DFT's, to 45% of their starting temperature, and then to 300 K in a few ps. VASP, in r²SCAN+rVV10 without spin, then relaxed each glass's atoms and volume at 0 K. Springs kept the hot anions from pairing. So fast a quench leaves more disorder than a real glass has, and the composition may really crystallise or unmix.", "cell": "Number 3 of 6. One cell's values scatter about the glass's.", "atoms_in_the_cell": {"O": 73, "Ta": 26, "Ti": 4}, "structure": {"method": "A learned potential's quench, last relaxed in r²SCAN+rVV10 by our DFT code.", "cubic_cell_side_angstrom": 11.187, "positions_angstrom": {"O": [[1.69, 1.71, 0.38], [10.75, 8.33, 7.22], [1.98, 5.46, 2.64], [6.57, 7.28, 3.38], [10.62, 10.75, 6.15], [2.87, 10.4, 2.82], [0.47, 3.41, 7.73], [3.46, 3.08, 2.23], [8.18, 4.28, 7.14], [4.12, 6.95, 9.09], [8.23, 2.12, 3.6], [5.33, 11.1, 10.49], [7.33, 3.03, 9.6], [1.65, 1.66, 3.29], [8.99, 3.14, 1.11], [0.16, 4.11, 10.76], [2.41, 5.12, 7.39], [8.41, 0.72, 11.02], [9.21, 6.37, 8.1], [3.71, 9.73, 8.91], [1.63, 9.69, 5.29], [4.35, 8.59, 11.11], [1.13, 0.1, 7.88], [4.95, 2.55, 10.54], [2.57, 3.2, 9.53], [2.4, 10.25, 0.06], [3.95, 0.95, 1.26], [5.49, 9.89, 1.97], [8.39, 4.76, 4.74], [3.29, 7.82, 2.4], [0.73, 8.03, 3.2], [0.92, 8.85, 9.23], [6.69, 1.74, 1.14], [2.43, 8.24, 7.24], [2.15, 7.26, 0.09], [9.19, 4.98, 10.32], [0.87, 4.35, 4.72], [5.08, 6.05, 0.58], [4.92, 6.74, 6.26], [2.19, 6.95, 4.93], [7.16, 0.23, 8.9], [1.35, 1.89, 5.9], [10.38, 0.94, 1.69], [3.19, 3.7, 4.58], [10.33, 7.43, 11.02], [8.98, 8.37, 2.34], [9.3, 9.26, 9.28], [6.43, 8.81, 9.33], [0.22, 9.62, 1.31], [4.93, 0.65, 7.46], [8.04, 10.77, 2.25], [5.16, 1.85, 3.7], [10.7, 6.09, 2.28], [10.47, 6.45, 5.31], [9.7, 1.24, 8.29], [7.6, 7.25, 5.92], [6.62, 5.92, 9.48], [8.29, 5.68, 1.44], [5.86, 9.36, 6.91], [6.92, 1.58, 6.05], [6.52, 4.14, 2.49], [0.62, 6.21, 9.0], [6.95, 9.54, 4.36], [6.81, 7.83, 0.8], [0.11, 3.68, 2.13], [4.3, 8.77, 4.69], [3.73, 0.56, 5.06], [5.85, 3.67, 5.22], [3.78, 2.87, 6.86], [10.84, 0.07, 10.29], [4.58, 5.62, 2.92], [2.91, 4.61, 0.35], [9.74, 2.33, 5.84]], "Ta": [[8.07, 2.91, 5.3], [7.15, 9.15, 2.52], [10.99, 1.19, 6.87], [0.72, 6.24, 4.05], [5.98, 8.28, 5.44], [0.95, 9.6, 7.05], [1.11, 4.35, 9.21], [2.61, 8.79, 3.9], [0.55, 0.2, 0.64], [10.49, 7.64, 9.02], [8.46, 1.4, 1.84], [5.42, 10.39, 8.53], [3.27, 2.76, 0.12], [3.45, 6.74, 7.38], [3.39, 1.02, 3.19], [4.97, 3.85, 3.53], [2.14, 3.53, 6.19], [6.52, 6.01, 1.97], [3.21, 6.26, 1.32], [7.93, 4.67, 9.06], [10.59, 7.98, 1.62], [8.86, 5.95, 6.15], [5.0, 1.75, 5.88], [5.76, 7.48, 10.36], [9.0, 11.11, 9.43], [9.96, 4.66, 0.95]], "Ti": [[1.58, 3.53, 3.05], [4.3, 10.4, 0.7], [6.52, 1.55, 10.55], [2.55, 8.8, 10.16]]}}, "density": {"method": "The volume that VASP's r²SCAN+rVV10 gave after the learned potential's quench.", "known_error": "It was 4% from the measured density (root mean square) in 45 oxide glasses and dense films.", "g_per_cm3": 7.19}, "thermal_conductivity": {"method": "Calculated by the harmonic theory of Allen and Feldman, in r²SCAN+rVV10 without spin, by our plane-wave PAW DFT code. That relaxed the cell's atoms again at its volume, to 0.003 eV/Å, and found its force constants by perturbation theory, at 500 eV and Γ. They were interpolated to 4×4×4 wavevectors, with the long-ranged forces of the Born charges. A mode's diffusivity sums its couplings to the others by the heat flux, and we gave that sum's delta function a Gaussian's standard deviation of 1.1 meV, which is four spacings of the lower half of the modes. The modes have Bose–Einstein statistics, and the structure is frozen at every temperature. Anharmonicity, the long free paths of sound waves, any electrons' heat and a film's interfaces are left out.", "known_error": "It usually reads low, and it failed its check on films. For about 55 bulk oxide glasses at room temperature, it gave a median 0.8 of the measured value, and 0.65 to 1.1 for eight in ten. About a quarter of those were measured as diffusivities, which we multiplied by our own heat capacities. For 19 oxide and nitride films the median was 0.8 too, but that range was 0.5 to 1.6, and it predicted the changes between one laboratory's films no better than assuming none. In–Zn and In–Ga–Zn oxides read 0.45 to 0.75, and no oxide of Hf or Zr could be checked. Other temperatures are nearly unchecked, and the cold values can be much lower still, as Si₃N₄'s was at 100 K.", "at_300_k_w_per_m_k": 0.729, "along_x_y_and_z_at_300_k_w_per_m_k": [0.715, 0.787, 0.684], "by_temperature_w_per_m_k": {"100 K": 0.384, "150 K": 0.518, "200 K": 0.611, "250 K": 0.678, "300 K": 0.729, "400 K": 0.796, "500 K": 0.836, "600 K": 0.861}}, "dielectric_response": {"method": "Perturbation theory in r²SCAN+rVV10 by our DFT code, on a shifted 2×2×2 mesh, with the ions' part from the harmonic modes at Γ. One soft mode can dominate that part in a cell.", "known_error": "These weren't themselves checked against measurements. In 356 oxide cells both constants were a median 2% above those of a method in VASP, whose static constant erred by about 25% against measured oxides. That one was 1.6 to 1.8 times too high for five of nine films with much La or Zr, and only 0.4 to 0.6 of the four highest measured constants, those of Nb₂O₅, SrTa₂O₆, LaLuO₃ and a bismuth borate.", "electronic_dielectric_constant": 4.49, "static_dielectric_constant": 22.1, "mean_born_charges_e": {"O": -2.56, "Ta": 6.4, "Ti": 5.12}}, "run_times": ["r²SCAN+rVV10 relaxation, perturbation theory with a field and Allen–Feldman sums in our DFT code (103 atoms): 415 s on 16 vCPUs (AMD EPYC)."]}